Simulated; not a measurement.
{"formula": "ScPt4Zn3", "space_group": "I4/mmm", "property": "relaxed structure and formation energy", "method": {"name": "r²SCAN", "program": "our DFT code", "known_error": "On alloys and other crystals with few anions or none in our tests, it missed measured formation enthalpies by 0.05 eV per atom and volumes by 1.5% on average. Its competing phases and elements may have used any of our builds. Put on one zero, their energies agreed within 0.13 meV per atom in nine of ten, but about one magnetic run in fifty ended in another state."}, "notes": ["A learned potential took the relaxation's first steps, and DFT finished it. No distortion of lower symmetry was looked for, except any that an order of spins or orbitals brings, so the crystal may be unstable against one.", "The values with spin–orbit coupling rest on a further run, with no atom moved. All the others leave it out. In our tests on six compounds, our DFT code and VASP differed by 0.01 eV per atom on average in the coupling's effect on the formation energy.", "The hull is built from a list of measured and predicted phases of these elements, in the same method. Most of those were relaxed by a learned potential and then loosely by DFT, which in a few left the potential's cell as it was.", "In our tests the cohesive energies of 22 transition metals missed by 0.4 eV per atom on average, and a compound carries its elements' errors in proportion.", "The states at the Fermi level are averaged over about 0.1 eV.", "A label such as Zn1 counts that element's sites, in the structure's order.", "The formation energy is relative to hcp Sc (ferromagnetic in r²SCAN, unlike the real metal; the moments lower that metal by about 40 meV per Sc atom), fcc Pt and hcp Zn.", "Our list of phases has no other structure of this formula, so none was compared."], "values": {"formation_energy_eV_per_atom": -0.854, "energy_above_hull_meV_per_atom": 0, "cohesive_energy_eV_per_atom": 4.75, "band_gap_eV": 0.0, "states_at_fermi_level_per_eV_per_atom": 0.24, "unenhanced_sommerfeld_coefficient_mJ_per_K2_per_mol_of_atoms": 0.56, "density_g_per_cm3": 14.26, "volume_Å3_per_atom": 14.87, "magnetic_order": "none", "formation_energy_with_spin_orbit_eV_per_atom": -0.822, "band_gap_with_spin_orbit_eV": 0.0, "states_at_fermi_level_with_spin_orbit_per_eV_per_atom": 0.25, "dimensions_of_bonding": 3, "is_polar": false, "nearest_neighbours_Å": {"Pt–Zn": 2.65, "Sc–Pt": 2.76}, "neighbours": {"Sc": "8 Pt at 2.76 Å and 4 Zn at 2.87 Å [cuboctahedron]", "Pt": "6 Zn (2 at 2.65, 2 at 2.69 and 2 at 2.76 Å), 2 Sc at 2.76 Å and 4 Pt at 2.87 Å [cuboctahedron]", "Zn1": "8 Pt at 2.76 Å and 4 Sc at 2.87 Å [cuboctahedron]", "Zn2": "8 Pt (4 at 2.65 and 4 at 2.69 Å) and 4 Zn at 2.87 Å [cuboctahedron]"}, "lowest_mixture_of_other_formulas": [{"formula": "PtZn", "space_group": "P4/mmm", "share_of_atoms": 0.5, "formation_energy_eV_per_atom": -0.632, "structure_is_from": "the Materials Project"}, {"formula": "ScPt2Zn", "space_group": "I4/mmm", "share_of_atoms": 0.5, "formation_energy_eV_per_atom": -1.048, "structure_is_from": "OQMD"}], "energy_above_that_mixture_meV_per_atom": -14}, "structure": {"cell": {"a": 4.064, "c": 14.406}, "sites": [["Sc", "2a", 0, 0, 0], ["Pt", "8g", 0, 0.5, 0.1297], ["Zn", "2b", 0, 0, 0.5], ["Zn", "4e", 0, 0, 0.2521]], "relaxed_in": "r²SCAN", "before_relaxation": {"source": "a guess, made by putting other elements into another crystal's structure, and relaxing or resizing it with learned potentials", "space_group": "I4/mmm", "cell": {"a": 4.073, "c": 14.389}, "sites": [["Sc", "2a", 0, 0, 0], ["Pt", "8g", 0, 0.5, 0.1292], ["Zn", "2b", 0, 0, 0.5], ["Zn", "4e", 0, 0, 0.2507]]}}, "notes_on_the_results": {"notes": ["The relaxed crystal is itself among the listed phases, one built by analogy with a form of LiPt₄Zn₃.", "No lower state came from starting with parallel spins."]}, "run_times": {"relaxation_and_ground_state": ["The learned potential PET-MAD, first guess at the structure, which DFT may not use (8 atoms): 16 s on 4 vCPUs (AMD EPYC).", "Our DFT code, r²SCAN single point, 5 runs (8 atoms): from 7 s (72 k-points, spin-polarised) to 18 s (800 k-points) on 4 vCPUs (AMD EPYC), summing to 61 s.", "Our DFT code, r²SCAN relaxation (8 atoms, 400 k-points, 5 steps): 16 s on 4 vCPUs (AMD EPYC).", "Our DFT code, r²SCAN relaxation (8 atoms, 800 k-points, 4 steps): 9 s on 16 vCPUs (AMD EPYC).", "Our DFT code, r²SCAN single point with band energies (8 atoms, 400 k-points, bands at 172 k-points): 31 s on 4 vCPUs (AMD EPYC).", "Our DFT code, r²SCAN single point with density of states (8 atoms, 147 k-points, 1,176-point k-mesh for the density of states): 14 s on 4 vCPUs (AMD EPYC).", "Our DFT code, r²SCAN+SOC single point with density of states (8 atoms, 147 k-points, 1,176-point k-mesh for the density of states): 14 s on 16 vCPUs (AMD EPYC).", "Together these used 15 vCPU-minutes."]}}